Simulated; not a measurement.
{"formula": "Ba2InRuO6", "space_group": "P-3m1", "property": "surface energy and band edges", "of": {"face": "(1 0 -1 0)", "termination": "BaO (out of Ba2InRuO), with 2 O at 0.88 Å, BaInRu (out of Ba2InRuO) at 1.66 Å and O at 1.77 Å beneath it as cut"}, "method": {"name": "r²SCAN on a slab, with HSE06 for the band edges that are marked so", "program": "dft", "known_error": "Magnets with a gap are untested, and on ten faces of other crystals ionisation energies were on average 0.8 eV too low in r²SCAN and 0.4 eV off in HSE06, and up to 1.7 and 1.1 too low."}, "notes": ["The slab was started in the crystal's magnetic order, and no other was tried at the face.", "The band edges are the crystal's own, and leave out the face's states in the gap.", "The moments are sizes, for each element's outermost atoms, however deep those lie. Each is within a sphere whose radius is about 0.4 of its atom's shortest bond, so a change in that bond at the face changes the value by that alone.", "The cut isn't flat, but goes round some atoms.", "The cut breaks 32.9 Ba–O (2.82 to 3.12 Å) and 4.7 In–O (2.09 to 2.14 Å) bonds per nm², for the two new faces together.", "The slab's atoms weren't shaken in DFT, so any distortion that orders the orbitals at the face may have been missed. In our tests with a U on six faces whose ions have a choice of orbitals, shaking lowered two surface energies, by 12 and 23%.", "The slab is bare and stoichiometric. A learned potential (PET-OMat) chose its cut and starting positions, from which r²SCAN relaxed it, with its middle held. A reconstruction may have been missed.", "The remaining notes are on the crystal's structure and ground state.", "A real form can lie above another if it is made at high pressure or temperature. DFT can also misrank two forms, as r²SCAN puts rutile above anatase, and hcp Co above bcc.", "r²SCAN can choose the wrong magnetic order, or give one to a crystal that really has none."], "caution": "The crystal's structure or ground state is in some doubt; see the notes after the results.", "structure": {"cell": {"a": 5.862, "c": 14.509}, "sites": [["Ba", "2c", 0, 0, 0.2473], ["Ba", "2d", "1/3", "2/3", 0.0946], ["Ba", "2d", "1/3", "2/3", 0.4019], ["In", "1a", 0, 0, 0], ["In", "2d", "1/3", "2/3", 0.6514], ["Ru", "1b", 0, 0, 0.5], ["Ru", "2d", "1/3", "2/3", 0.8431], ["O", "6i", 0.1561, 0.8439, 0.5778], ["O", "6i", 0.1728, 0.8272, 0.9155], ["O", "6i", 0.513, 0.487, 0.2427]], "relaxed_in": "r²SCAN", "starting_structure": "a measured one from the Crystallography Open Database", "slab": {"atoms": 180, "thickness_A": 30.5, "surface_cell": {"a": 5.86, "b": 14.51, "gamma": 90.0}}}, "values": {"surface_energy_J_per_m2": 1.1, "ionisation_energy_eV": 3.77, "electron_affinity_eV": 2.49, "ionisation_energy_hse06_eV": 4.71, "electron_affinity_hse06_eV": 2.15, "gap_at_face_eV": 0.85, "filled_surface_states_above_valence_top_eV": 0.28, "empty_surface_states_below_conduction_bottom_eV": 0.14, "tensile_surface_stress_averaged_over_directions_N_per_m": 0.9, "outer_atoms_move_out_from_slab_middle_A": {"O": -0.05, "Ba": -0.16}, "moment_within_spheres_of_topmost_atoms_μB": {"Ru": 1.36}, "their_moment_within_spheres_in_the_crystal_μB": {"Ru": 1.54}}, "ground_state": {"method": "r²SCAN", "program": "dft", "energy_above_hull_meV_per_atom": 29, "magnetic_order": "antiferromagnetic"}, "notes_on_the_results": {"notes": ["The remaining notes are on the crystal's structure and ground state.", "The crystal lies 29 meV per atom above another structure of this formula, one from Alexandria in space group Fm-3m.", "Without a U, the gap in r²SCAN of a compound with moments on an open d shell can be several times too narrow.", "The ground state leaves out spin–orbit coupling, which is strong on Ru, and can change or remove the moments, and with them the order and any gap."]}, "run_times": {"this_property": ["The learned potential PET-OMat, first guess at the structure, which DFT may not use (60 atoms): 12 s on 4 vCPUs (AMD EPYC).", "The learned potential PET-OMat, screening and relaxations of candidate slabs, 5 runs: from 8 s (at most 96 atoms) to 23 min (at most 200 atoms, 10 faces) on 16 vCPUs (AMD EPYC), summing to 30 min.", "r²SCAN single point, 15 runs (spin-polarised): from 29 s (60 atoms, 16 k-points) to 23 min (300 atoms, 4 k-points, cell with vacuum) on 16 vCPUs (AMD EPYC), summing to 79 min.", "r²SCAN single point (180 atoms, 20 k-points, spin-polarised, cell with vacuum): 31 min on 32 vCPUs (Intel Xeon).", "r²SCAN single point, out of memory, 2 runs (300 atoms, 20 k-points, spin-polarised, cell with vacuum): 16 to 56 s each on 16 vCPUs (AMD EPYC).", "r²SCAN relaxation in a fixed cell, 5 runs (spin-polarised, cell with vacuum): from 2.0 min (60 atoms, 6 k-points, 9 steps) to 13 min (180 atoms, 8 k-points, 7 steps) on 16 vCPUs (AMD EPYC), summing to 37 min.", "r²SCAN relaxation in a fixed cell, 2 runs (12 k-points, spin-polarised, cell with vacuum): 31 min (180 atoms, 9 steps) and 66 min (300 atoms, 6 steps) on 32 vCPUs (Intel Xeon).", "r²SCAN single point with band energies, 3 runs (spin-polarised): from 15 s (60 atoms, 8 k-points, bands at 1 k-point) to 21 min (180 atoms, 10 k-points, bands at 18 k-points, cell with vacuum) on 16 vCPUs (AMD EPYC), summing to 31 min.", "HSE06 single point with band energies (60 atoms, 8 k-points, bands at 3 k-points, spin-polarised): 88 s on 32 vCPUs (AMD EPYC).", "HSE06 single point (60 atoms, 6 k-points, spin-polarised, cell with vacuum): 4.4 min on 16 vCPUs (AMD EPYC).", "HSE06 single point (120 atoms, 6 k-points, spin-polarised, cell with vacuum): 11 min on 32 vCPUs (AMD EPYC).", "Together these used 124 vCPU-hours.", "These runs were for 5 cuts of its faces together."]}}